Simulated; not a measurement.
{"formula": "BaNdFe2O5", "space_group": "P4/mmm", "property": "orbital make-up of the electronic states", "method": {"name": "r²SCAN+U (U = 2.5 eV on Fe), with Löwdin's projections of the states", "program": "our DFT code", "known_error": "In our tests on eleven compounds of Cr to Ni, VASP's U, which acts on other orbitals than our DFT code's, gave the d states 1 to 9 points more of the valence edge, in one made the lowest empty state another band's, and moved the d states' centre up by up to 0.4 eV and the anion's p down by up to 0.6 in the five where those were compared, while another choice of orbitals often changes a share by 10 to 60% of itself."}, "notes": ["Our DFT code projects the states on free atoms' orbitals, made orthogonal by Löwdin's method, and our own script averages over energy, so counts and shares are approximate.", "A shell's centre is the mean energy of the middle 80% of its filled states, over all its element's atoms, and its marks are the means around their 10% and 90% points. Its count includes its share of the bonds, so a formally empty shell has one too.", "What a shell has below the lowest energy that is counted, as in the 2s bands of N, O and F, is left out, so its count can be short.", "Energies are from the valence-band top, and states are counted down to −12 eV, or −17 for Ba 5p. A shell may have gaps between its marks, so its centre is a mean and needn't be a level. Weight in a distant band can pull a mark far out, and the centre too.", "The U lowers the filled states of the shell that it acts on and raises the empty ones, so these figures depend on its size.", "The shares of the highest filled and the lowest empty state are means over any states that are degenerate with them. Those within 0.3 eV can differ, since a flatter band nearby can outweigh that state.", "The rest of the states lies in shells that aren't named, such as most elements' outer s, or in no orbital, as between the atoms. Most metals' empty p shells aren't projected on, so their neighbours' counts and shares take in part of that weight.", "The empty d shell of Ba is projected on for the shares, and not for the counts.", "The d shells of Ba and Nd are wide enough to take in part of the neighbours' states, so their weight in the filled states can be too high.", "These states are calculated without spin–orbit coupling, which would split Ba 5p.", "The remaining notes are on the crystal's structure and ground state.", "A real form can lie above another if it is made at high pressure or temperature. DFT can also misrank two forms, as r²SCAN puts rutile above anatase, and hcp Co above bcc.", "Nd is calculated as trivalent, with its 4f electrons held in the core, so their moment and levels are left out. Its PAW file is pslibrary's, regenerated with an added f projector that was set by agreement with VASP.", "In our tests on oxides, the gap in r²SCAN with a U missed measured ones by 0.5 eV on average, and was about as often too wide as too narrow.", "r²SCAN+U can choose the wrong magnetic order, or give one to a crystal that really has none."], "caution": "The crystal's structure or ground state is in some doubt; see the notes after the results.", "values": {"filled_shells": {"Ba 5p": {"electrons_per_atom": 5.9, "centre_eV": -12.76, "lower_mark_eV": -13.0, "upper_mark_eV": -11.8}, "Nd 5d": {"electrons_per_atom": 1.3, "centre_eV": -4.51, "lower_mark_eV": -6.8, "upper_mark_eV": -2.0}, "Fe 3d": {"electrons_per_atom": 5.9, "centre_eV": -6.12, "lower_mark_eV": -7.6, "upper_mark_eV": -2.3}, "O 2p": {"electrons_per_atom": 5.1, "centre_eV": -4.0, "lower_mark_eV": -6.6, "upper_mark_eV": -2.5}}, "shares_within_0.3_eV_of_the_valence_band_top_percent": {"Fe 3d": 51, "O 2p": 29, "Nd 5d": 8, "the rest": 11}, "shares_within_0.3_eV_of_the_conduction_band_bottom_percent": {"Fe 3d": 74, "O 2p": 20, "Nd 5d": 1, "the rest": 5}, "shares_of_the_highest_filled_state_percent": {"Fe 3d": 50, "O 2p": 33, "Nd 5d": 7, "the rest": 10}, "shares_of_the_lowest_empty_state_percent": {"Fe 3d": 76, "O 2p": 18, "the rest": 6}}, "structure": {"cell": {"a": 3.974, "c": 7.585}, "sites": [["Ba", "1a", 0, 0, 0], ["Nd", "1b", 0, 0, 0.5], ["Fe", "2h", 0.5, 0.5, 0.2646], ["O", "1c", 0.5, 0.5, 0], ["O", "4i", 0, 0.5, 0.3014]], "relaxed_in": "r²SCAN+U (U = 2.5 eV on Fe)", "starting_structure": "a measured one from the Crystallography Open Database"}, "ground_state": {"method": "r²SCAN+U", "program": "our DFT code", "energy_above_hull_meV_per_atom": 18, "magnetic_order_without_4f_moments": "antiferromagnetic"}, "notes_on_the_results": {"notes": ["The highest energy at which Ba 5p holds most of the states is −12.41 eV, and the next band begins 4.35 eV above that.", "The remaining notes are on the crystal's structure and ground state.", "Another structure of this formula, one from the Materials Project in space group Pmma, lies 7 meV per atom below the crystal.", "The lowest calculated mixture of competing phases rests on the fitted energy of Fe, with which that metal's compounds are usually off by 0.1 eV for each of its atoms, and seldom by over 0.3. Alloys and other metal-rich compounds of Fe are left out in r²SCAN+U, and one of them might lower the mixture."]}, "run_times": {"this_property": ["Our DFT code, r²SCAN+U single point with density of states, 2 runs (18 atoms, 6×6×6 k-mesh, 11×11×11 k-mesh for the density of states, spin-polarised): 63 to 64 s each on 16 vCPUs (AMD EPYC).", "Of these, the runs added for the analysis of the shells (methods run: r²SCAN+U) used 17 vCPU-minutes.", "Of these, the runs added for the analysis of the band edges (methods run: r²SCAN+U) used 17 vCPU-minutes.", "A calculation may also rest on runs that weren't added for it."]}}